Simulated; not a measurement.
{"formula": "LaPt2Zn4", "space_group": "P4_2/mnm", "property": "orbital make-up of the electronic states", "method": {"name": "r²SCAN, with Löwdin's projections of the states", "program": "our DFT code", "known_error": "In our tests on 61 crystals, our DFT code and VASP agreed within 0.05 eV on a centre and 1 point on a share nine times in ten, but another choice of orbitals often changes a share by 10 to 60% of itself, and typically moves a centre by 0.1 eV, or by 0.3 for an early metal's d and 0.7 for a metal's p."}, "notes": ["Our DFT code projects the states on free atoms' orbitals, made orthogonal by Löwdin's method, and our own script averages over energy, so counts and shares are approximate.", "A shell's centre is the mean energy of the middle 80% of its filled states, over all its element's atoms, and its marks are the means around their 10% and 90% points. Its count includes its share of the bonds, so a formally empty shell has one too.", "In our tests against measurement (in arXiv:1505.05245 and arXiv:2007.11150), r²SCAN put the d states of Zn and Cd 1.6 to 3.2 eV too high.", "Energies are from the Fermi level, and states are counted down to −12 eV, or −17 for La 5d and Zn 3d. A shell may have gaps between its marks, so its centre is a mean and needn't be a level. Weight in a distant band can pull a mark far out, and the centre too.", "Densities of states are of both spins, and are converged to about 5%, except beside narrow peaks and in dips. Those at the Fermi level are averaged over about 0.1 eV, so beside a steep edge they take in its tail.", "The d shell of La is wide enough to take in part of the neighbours' states, so its weight in the filled states and at the Fermi level can be too high.", "The f shell of La is empty in the free atom, so its count is mixed in from other states, and its weight in the filled states and at the Fermi level depends much on the projection.", "These states are calculated without spin–orbit coupling, which would split Pt 5d."], "caution": "Some of these results are doubtful; see the notes after them.", "values": {"filled_shells": {"La 5d": {"electrons_per_atom": 2.4, "centre_eV": -3.21, "lower_mark_eV": -6.6, "upper_mark_eV": -0.4}, "La 4f": {"electrons_per_atom": 0.2, "centre_eV": -2.35, "lower_mark_eV": -4.8, "upper_mark_eV": -0.3}, "Pt 5d": {"electrons_per_atom": 9.2, "centre_eV": -3.53, "lower_mark_eV": -5.5, "upper_mark_eV": -2.5}, "Zn 3d": {"electrons_per_atom": 10.0, "centre_eV": -7.51, "lower_mark_eV": -8.0, "upper_mark_eV": -6.9}}, "states_at_the_fermi_level_per_eV_per_atom": 0.4, "mean_states_per_eV_per_atom_in_ranges_from_the_fermi_level": {"−1.5 to 0 eV": 0.34, "−0.3 to 0 eV": 0.35, "0 to 0.3 eV": 0.39, "0 to 1.5 eV": 0.41}, "shares_at_the_fermi_level_percent": {"La 5d": 33, "Pt 5d": 12, "La 4f": 3, "Zn 3d": 1, "the rest": 51}, "states_at_the_fermi_level_per_eV_per_atom_of_its_element": {"La 5d": 0.92, "La 4f": 0.088, "Pt 5d": 0.16, "Zn 3d": 0.008}}, "structure": {"cell": {"a": 7.629, "c": 4.227}, "sites": [["La", "2a", 0, 0, 0], ["Pt", "4f", 0.2792, 0.2792, 0], ["Zn", "8i", 0.1485, 0.592, 0]], "relaxed_in": "r²SCAN", "starting_structure": "a calculated one from the Alexandria database"}, "ground_state": {"method": "r²SCAN", "program": "our DFT code", "energy_above_hull_meV_per_atom": 0, "magnetic_order": "none"}, "notes_on_the_results": {"notes": ["Within 1.5 eV of the Fermi level the density of states, per eV and atom and averaged over about 0.1 eV, is highest (0.56) at +1.35 eV. Within 1.5 eV of the Fermi level it is lowest (0.26) at +0.90 eV.", "The rest of the states lies in shells that aren't named, such as most elements' outer s, or in no orbital, as between the atoms. At the Fermi level it is so large that the named shells are a poor description. Most metals' empty p shells aren't projected on, so their neighbours' counts and shares take in part of that weight."]}, "run_times": {"this_property": ["Our DFT code, r²SCAN single point with density of states (14 atoms, 225 k-points, 1,296-point k-mesh for the density of states): 29 s on 16 vCPUs (AMD EPYC)."]}}